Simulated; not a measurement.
{"layers_of": "acac", "formula": "C5H7O2", "series": "Only the coverage changes.", "abbreviations": {"acac": "acetylacetonate, C5H7O2"}, "face": "Ir(211)", "about": "Part of a network of reactions for the thermal atomic layer deposition of Ir on itself. The slab was cut from the crystal at rev-vdW-DF2's lattice (a = 3.859 Å), and is 8.5 Å thick, with its lowest 50% of atoms held. It has (111) terraces three atoms wide, between (100) steps. In rev-vdW-DF2's tests of this slab with Cl, CO and an adatom, a finer k-mesh than the energies' moved an energy of adsorption by up to 0.008 eV (0.4%), a wider cell (where the site was the same) by 0.009 eV (0.5%), and more held layers by 0.02 eV (1.2%), where the percentages are of those energies' mean size.", "method": "Plane-wave PAW DFT in our DFT code. rev-vdW-DF2 made the structures and vibrations, from starts that learned potentials proposed, and r²SCAN+rVV10, optB88-vdW and RPBE are single points on those structures. optB88-vdW is close kin to rev-vdW-DF2, so their agreement shows little. RPBE has no dispersion, so it binds large fragments too weakly, to the slab and to each other. A star marks what is adsorbed. Energies are electronic, with no zero-point energy unless they say so. PET-MAD ran with D3 dispersion. The slab is Ir120, with its lowest 60 atoms held, in a cell of 1.82 nm² by 30 Å, with a dipole correction. Its k-mesh is 2×2 shifted for structures and 2×2 shifted for energies, which are extrapolated from a Gaussian smearing of 0.2 eV. Each energy had a search for lower electronic states. rev-vdW-DF2's also tested for a magnet, and the other methods have spin only where it found one. Each layer is the lowest that was found with every copy whole and touching the slab, and with no atom of the slab over about 1.8 Å from its site. It has to repeat with the cell, so an order that doesn't fit is missed. Copies may not come within bonding distance, of about 1.25 single bonds, except by metal, Si or B atoms, or as bare P. Nothing here tests a layer against breaking up, or against a compound of the film. The cell holds only a few copies, and some counts can't pack evenly in it. So where the binding jumps, and by how much, depends on the cell as well as on the ligand. ", "known_errors": ["Against 9 binding energies of H, O and small molecules on Ru, Rh and Ir, derived from measurements, the mean absolute error was 0.33 eV (29% of the mean size) in rev-vdW-DF2, 0.49 (43%) in r²SCAN+rVV10, 0.33 (29%) in optB88-vdW and 0.29 (25%) in RPBE. In rev-vdW-DF2, all of them were too strong. RPBE's error is mostly that of NH₃ and two alkanes, which it binds too weakly or not at all. In rev-vdW-DF2, 7 differences between them of over 0.2 eV (0.61 on average) were 25% off, and 100% had the right sign. So rev-vdW-DF2 missed our pass mark (0.2 eV and 25%, with differences under 50% off and 85% right in sign). Trends between faces are barely tested. No measured case had a halogen, a precursor or a large ligand, or was on Mo or a compound.", "Against the 7 densest layers seen in vacuum on Ru and Rh, the mean absolute error was 0.10 of a layer (17% of the mean size) in rev-vdW-DF2, 0.14 (23%) in r²SCAN+rVV10, 0.10 (17%) in optB88-vdW and 0.08 (14%) in RPBE. Ours end where one more molecule binds by under 30 kT, partly at assumed temperatures, and Cl's and Br's were 56% and 31% too dense in rev-vdW-DF2, though slow sticking may limit the measured ones. Against 2 measured falls of binding with coverage on Ru, the mean absolute error was 0.18 eV (41% of the mean size) in rev-vdW-DF2, 0.15 (34%) in r²SCAN+rVV10, 0.18 (40%) in optB88-vdW and 0.07 (16%) in RPBE. So rev-vdW-DF2 met our pass mark (20% in the layers, and 0.2 eV and 50% in the falls). No measured case was of a large ligand, or on Mo or a compound.", "For 42 random fragments and faces, a search twice as long from another seed differed by 0.010 eV a copy on average over 216 counts (4% of their mean change with coverage), and 0.24 at worst, where no atom of the slab had moved by over 0.8 Å. Where one had, it was 0.037 eV a copy on average over 69 counts (11% of their mean change with coverage), and 0.23 at worst.", "In 54 random cases with no spin in the narrower cells, VASP's r²SCAN+rVV10 gave the changes in a copy's mean energy with coverage within 0.011 eV of this program's on average (2.4% of their mean size), and 0.05 eV at worst."], "search": "At each count the learned potential PET-MAD began 64 to 96 relaxations, of ordered and random arrangements and of changes to the lowest. Another learned potential also ranked the lowest, with short anneals. DFT relaxed up to 4 of each count, and a lower one may exist.", "reaction": "5 CH4(g) + 2 H2O(g) → acac* + 8.5 H2(g)", "how_to_read": "A further copy's energy is the mean for those added since the row before. Structures have z from the clean slab's highest atom, and leave out H. Distances between copies leave out H.", "clean_face_in_rev-vdW-DF2": {"sides_Å": [[13.64, 0.0], [-2.73, 13.37]], "repeats_of_its_smallest_cell": 10, "work_function_eV": 5.53, "highest_atoms_Å": "Ir 2.46 10.25 -2.24; Ir 9.01 11.59 -2.24; Ir 3.00 7.58 -2.24; Ir 9.55 8.91 -2.24; Ir 3.55 4.90 -2.24; Ir 10.10 6.24 -2.24; Ir 4.10 2.23 -2.24; Ir 10.64 3.57 -2.24; Ir 1.91 12.92 -2.24; Ir 11.19 0.89 -2.24; Ir -2.19 10.69 -1.36; Ir 4.36 12.03 -1.36; Ir -1.64 8.02 -1.36; Ir 4.90 9.36 -1.36; Ir -1.10 5.35 -1.36; Ir 5.45 6.68 -1.36; Ir -0.55 2.67 -1.36; Ir 5.99 4.01 -1.36; Ir -0.01 0.00 -1.36; Ir 6.54 1.34 -1.36; Ir 0.25 9.80 -0.72; Ir 6.80 11.14 -0.72; Ir 0.80 7.13 -0.72; Ir 7.34 8.46 -0.72; Ir 1.34 4.45 -0.72; Ir 7.89 5.79 -0.72; Ir 1.89 1.78 -0.72; Ir 8.44 3.12 -0.72; Ir -0.30 12.47 -0.72; Ir 8.98 0.44 -0.72; Ir 2.08 11.56 0.00; Ir 8.62 12.90 0.00; Ir 2.62 8.89 0.00; Ir 9.17 10.23 0.00; Ir 3.17 6.22 0.00; Ir 9.72 7.55 0.00; Ir 3.71 3.54 0.00; Ir 10.26 4.88 0.00; Ir 4.26 0.87 0.00; Ir 10.81 2.21 0.00"}, "layers": [{"copies": 1, "per_nm²": 0.5, "each_further_copy_eV": {"rev-vdW-DF2": 3.16, "r²SCAN+rVV10": 3.49, "optB88-vdW": 3.07, "RPBE": 5.27, "range": "2.20 eV, 59% of their mean size (0.42 eV without RPBE)", "signs": "agree"}, "in_rev-vdW-DF2": {"copies_by_their_bonds": {"C to 1 Ir (×2); O to 1 Ir (×2)": 1}, "bonds_to_the_slab_Å": {"C–Ir": "2.11 to 2.15", "O–Ir": "2.00 to 2.09"}, "mean_bader_charge_e": -0.48, "work_function_eV": 4.82, "largest_move_of_a_slab_atom_Å": 0.08, "structure_Å": "C 8.58 8.57 4.13; C 9.01 8.79 2.71; O 9.59 7.84 2.12; C 8.71 10.08 2.08; C 9.75 11.12 1.90; C 11.16 10.94 2.39; O 9.32 12.41 1.90"}}, {"copies": 2, "per_nm²": 1.1, "each_further_copy_eV": {"rev-vdW-DF2": 3.23, "r²SCAN+rVV10": 3.55, "optB88-vdW": 3.14, "RPBE": 5.34, "range": "2.20 eV, 58% of their mean size (0.41 eV without RPBE)", "signs": "agree"}, "mean_of_all_copies_eV": {"rev-vdW-DF2": 3.2, "r²SCAN+rVV10": 3.52, "optB88-vdW": 3.11, "RPBE": 5.3}, "in_rev-vdW-DF2": {"copies_by_their_bonds": {"C to 1 Ir (×2); O to 1 Ir (×2)": 2}, "bonds_to_the_slab_Å": {"C–Ir": "2.11 to 2.14", "O–Ir": "2.01 to 2.10"}, "to_the_nearest_other_copy_Å": "6.35", "mean_bader_charge_e": -0.52, "work_function_eV": 4.29, "largest_move_of_a_slab_atom_Å": 0.08, "structure_Å": "C 11.28 10.37 2.38; C 10.06 9.64 1.90; O 10.18 8.28 1.90; C 8.69 10.18 2.08; C 8.45 11.48 2.70; C 7.92 11.52 4.11; O 8.63 12.59 2.13; C 5.82 3.69 2.39; C 4.60 2.96 1.90; O 4.73 1.60 1.90; C 3.22 3.49 2.08; C 2.98 4.79 2.70; C 2.43 4.83 4.09; O 3.16 5.90 2.13"}}, {"copies": 3, "per_nm²": 1.6, "each_further_copy_eV": {"rev-vdW-DF2": 3.62, "r²SCAN+rVV10": 3.94, "optB88-vdW": 3.45, "RPBE": 6.22, "range": "2.77 eV, 64% of their mean size (0.49 eV without RPBE)", "signs": "agree"}, "mean_of_all_copies_eV": {"rev-vdW-DF2": 3.34, "r²SCAN+rVV10": 3.66, "optB88-vdW": 3.22, "RPBE": 5.61}, "in_rev-vdW-DF2": {"copies_by_their_bonds": {"C to 1 Ir (×2); O to 1 Ir (×2)": 2, "C to 1 Ir (×3); O to 1 Ir (×2)": 1}, "bonds_to_the_slab_Å": {"C–Ir": "2.12 to 2.46", "O–Ir": "1.99 to 2.14"}, "to_the_nearest_other_copy_Å": "3.24 to 3.78", "mean_bader_charge_e": -0.57, "work_function_eV": 4.23, "largest_move_of_a_slab_atom_Å": 0.11, "structure_Å": "C 9.16 2.21 2.71; C 10.34 2.86 2.04; O 10.29 4.23 2.01; C 11.67 2.29 1.98; C 12.07 0.88 2.06; C 13.54 0.64 2.34; O 11.24 -0.13 2.16; C 4.17 11.80 2.37; C 2.99 11.02 1.88; O 3.17 9.67 1.89; C 1.59 11.50 2.08; C 1.29 12.79 2.69; C 0.66 12.81 4.05; O 1.48 13.91 2.13; C 6.62 9.21 3.61; C 7.29 9.18 2.27; O 6.80 8.43 1.40; C 8.50 9.99 2.08; C 9.82 9.35 2.03; C 11.02 10.01 2.66; O 9.91 8.00 1.99"}}, {"copies": 4, "per_nm²": 2.2, "each_further_copy_eV": {"rev-vdW-DF2": 3.47, "r²SCAN+rVV10": 3.8, "optB88-vdW": 3.29, "RPBE": 5.88, "range": "2.59 eV, 63% of their mean size (0.51 eV without RPBE)", "signs": "agree"}, "mean_of_all_copies_eV": {"rev-vdW-DF2": 3.37, "r²SCAN+rVV10": 3.69, "optB88-vdW": 3.24, "RPBE": 5.68}, "in_rev-vdW-DF2": {"copies_by_their_bonds": {"C to 1 Ir (×2); O to 1 Ir (×2)": 3, "C to 1 Ir (×3); O to 1 Ir (×2)": 1}, "bonds_to_the_slab_Å": {"C–Ir": "2.12 to 2.44", "O–Ir": "2.00 to 2.17"}, "to_the_nearest_other_copy_Å": "3.21 to 3.44", "mean_bader_charge_e": -0.58, "work_function_eV": 3.94, "largest_move_of_a_slab_atom_Å": 0.12, "structure_Å": "C 9.22 2.24 2.74; C 10.40 2.88 2.05; O 10.37 4.25 2.02; C 11.72 2.28 1.95; C 12.11 0.87 2.04; C 13.57 0.63 2.31; O 11.27 -0.13 2.17; C 4.16 11.76 2.39; C 2.96 10.99 1.90; O 3.11 9.64 1.92; C 1.58 11.51 2.08; C 1.29 12.81 2.69; C 0.68 12.84 4.06; O 1.49 13.92 2.12; C 4.98 5.93 2.63; C 3.75 5.31 2.03; O 3.76 3.96 2.00; C 2.47 6.05 2.10; C 1.18 5.39 2.20; C 0.22 5.85 3.26; O 0.77 4.48 1.42; C 6.65 9.33 3.62; C 7.33 9.24 2.29; O 6.82 8.48 1.44; C 8.56 10.02 2.09; C 9.87 9.35 2.01; C 11.08 10.00 2.62; O 9.94 8.00 1.99"}}, {"copies": 5, "per_nm²": 2.7, "each_further_copy_eV": {"rev-vdW-DF2": 5.21, "r²SCAN+rVV10": 5.72, "optB88-vdW": 4.81, "RPBE": 7.41, "range": "2.60 eV, 45% of their mean size (0.91 eV without RPBE)", "signs": "agree"}, "mean_of_all_copies_eV": {"rev-vdW-DF2": 3.74, "r²SCAN+rVV10": 4.1, "optB88-vdW": 3.55, "RPBE": 6.02}, "in_rev-vdW-DF2": {"copies_by_their_bonds": {"C to 1 Ir (×2); O to 1 Ir (×2)": 3, "C to 1 Ir (×2); O to 1 Ir": 1, "O to 1 Ir (×2)": 1}, "bonds_to_the_slab_Å": {"C–Ir": "2.11 to 2.30", "O–Ir": "1.98 to 2.17"}, "to_the_nearest_other_copy_Å": "2.88 to 3.17", "mean_bader_charge_e": -0.53, "work_function_eV": 3.81, "largest_move_of_a_slab_atom_Å": 0.17, "structure_Å": "C 7.90 3.77 3.69; C 8.47 3.81 2.30; O 7.96 3.05 1.45; C 9.61 4.70 2.06; C 10.97 4.13 1.98; C 12.13 4.86 2.59; O 11.12 2.77 1.95; C 6.70 9.27 3.65; C 7.36 9.22 2.30; O 6.82 8.51 1.43; C 8.61 9.98 2.10; C 9.89 9.27 2.01; C 11.15 9.89 2.56; O 9.90 7.91 2.00; C 4.31 11.76 2.29; C 3.07 11.02 1.85; O 3.21 9.66 1.86; C 1.71 11.57 2.10; C 1.57 12.88 2.74; C 1.37 12.93 4.23; O 1.65 13.98 2.12; C 5.34 5.88 2.41; C 4.03 5.27 2.04; O 4.05 3.91 1.97; C 2.75 5.92 2.22; C 2.56 7.09 3.13; C 1.12 7.57 3.26; O 3.45 7.57 3.83; C 9.62 0.22 4.14; C 10.71 0.05 3.12; O 10.30 -0.37 1.98; C 12.04 0.33 3.47; C 13.13 0.24 2.59; C 14.51 0.62 3.04; O 13.08 -0.17 1.38"}}, {"copies": 6, "per_nm²": 3.3, "each_further_copy_eV": {"rev-vdW-DF2": 6.62, "r²SCAN+rVV10": 7.06, "optB88-vdW": 6.17, "RPBE": 9.89, "range": "3.72 eV, 50% of their mean size (0.89 eV without RPBE)", "signs": "agree"}, "mean_of_all_copies_eV": {"rev-vdW-DF2": 4.22, "r²SCAN+rVV10": 4.59, "optB88-vdW": 3.99, "RPBE": 6.67}, "in_rev-vdW-DF2": {"copies_by_their_bonds": {"O to 1 Ir (×2)": 2, "C to 1 Ir (×2); O to 1 Ir (×2)": 2, "C to 1 Ir; O to 1 Ir": 2}, "bonds_to_the_slab_Å": {"C–Ir": "2.11 to 2.22", "O–Ir": "2.02 to 2.14"}, "to_the_nearest_other_copy_Å": "2.71 to 3.04", "mean_bader_charge_e": -0.48, "work_function_eV": 3.7, "largest_move_of_a_slab_atom_Å": 0.21, "structure_Å": "C 8.12 10.42 4.47; C 9.01 10.40 3.26; O 8.40 10.22 2.14; C 10.39 10.58 3.42; C 11.32 10.63 2.37; C 12.77 10.86 2.66; O 11.03 10.48 1.14; C 5.50 4.07 2.52; C 4.49 3.12 1.92; O 4.81 1.80 1.90; C 3.05 3.49 2.02; C 2.71 4.76 2.66; C 2.22 4.76 4.07; O 2.85 5.88 2.09; C 8.01 7.01 2.75; C 9.24 6.57 2.00; O 9.27 5.23 1.82; C 10.49 7.33 2.09; C 11.75 6.62 2.05; C 12.96 7.14 2.75; O 11.91 5.53 1.42; C 14.01 0.88 2.93; C 12.68 0.85 2.26; O 12.37 -0.30 1.79; C 11.73 1.94 2.17; C 12.07 3.15 2.96; C 11.00 3.70 3.86; O 13.21 3.63 2.96; C 1.95 12.74 4.28; C 2.27 11.61 3.33; O 1.95 11.85 2.11; C 2.91 10.46 3.82; C 3.17 9.31 3.06; C 4.31 8.39 3.38; O 2.40 9.02 2.06; C 7.84 1.94 3.51; C 8.05 1.81 2.03; O 8.02 2.87 1.36; C 8.15 0.47 1.41; C 8.77 -0.57 2.27; C 8.26 -1.98 2.17; O 9.67 -0.30 3.08"}}, {"copies": 8, "per_nm²": 4.4, "each_further_copy_eV": {"rev-vdW-DF2": 5.45, "r²SCAN+rVV10": 5.85, "optB88-vdW": 5.24, "RPBE": 8.32, "range": "3.08 eV, 50% of their mean size (0.61 eV without RPBE)", "signs": "agree"}, "mean_of_all_copies_eV": {"rev-vdW-DF2": 4.53, "r²SCAN+rVV10": 4.91, "optB88-vdW": 4.3, "RPBE": 7.08}, "in_rev-vdW-DF2": {"copies_by_their_bonds": {"C to 1 Ir; O to 1 Ir (×2)": 4, "O to 1 Ir": 2, "C to 1 Ir (×2); O to 1 Ir (×2)": 2}, "bonds_to_the_slab_Å": {"C–Ir": "2.08 to 2.22", "O–Ir": "2.04 to 2.19"}, "to_the_nearest_other_copy_Å": "2.66 to 2.89", "mean_bader_charge_e": -0.45, "work_function_eV": 3.78, "largest_move_of_a_slab_atom_Å": 0.18, "structure_Å": "C 4.80 7.13 2.71; C 3.45 6.64 3.08; O 2.67 6.28 2.10; C 3.03 6.49 4.40; C 3.68 7.03 5.56; C 3.16 6.58 6.92; O 4.62 7.86 5.53; C 2.50 10.26 4.24; C 2.27 10.32 2.75; O 2.63 9.30 2.11; C 1.75 11.56 2.05; C 0.32 11.95 2.38; C -0.09 12.12 3.82; O -0.52 12.28 1.52; C 8.05 1.53 3.49; C 8.06 1.46 1.99; O 8.00 2.58 1.40; C 8.10 0.21 1.23; C 8.29 -1.11 1.90; C 7.82 -1.42 3.29; O 8.72 -2.11 1.28; C -0.14 8.21 3.49; C -0.13 8.15 1.99; O -0.18 9.26 1.40; C -0.09 6.89 1.23; C 0.11 5.58 1.90; C -0.37 5.26 3.29; O 0.54 4.57 1.28; C 10.25 13.81 2.71; C 8.91 13.33 3.08; O 8.13 12.96 2.10; C 8.48 13.18 4.40; C 9.13 13.73 5.55; C 8.59 13.30 6.91; O 10.08 14.55 5.53; C 10.68 3.58 4.24; C 10.46 3.64 2.75; O 10.81 2.62 2.11; C 9.94 4.87 2.05; C 8.50 5.27 2.38; C 8.10 5.43 3.82; O 7.67 5.60 1.52; C 7.10 9.08 3.78; C 7.46 9.14 2.32; O 6.92 8.38 1.48; C 8.56 10.03 2.02; C 9.92 9.48 2.05; C 10.93 10.25 2.84; O 10.13 8.13 2.00; C 1.64 2.39 3.78; C 2.00 2.45 2.32; O 1.46 1.70 1.48; C 3.10 3.34 2.02; C 4.46 2.79 2.05; C 5.47 3.57 2.84; O 4.67 1.45 2.00"}}], "denser_layers": "With 9 copies PET-MAD's relaxations left no such layer: two copies came within bonding distance (29 starts); a copy rose out of contact with the slab (3 starts). DFT didn't try that count. So the last row is where the search ended, and a real layer may saturate before or after it.", "unevenness": "In rev-vdW-DF2 these counts lie above patches of a thinner and a denser layer: 6 (0.77 eV a cell). Either the copies gather into islands, or the cell or the search missed a lower arrangement.", "run_times": ["a search for a fragment's layers with the learned potential PET-MAD (260 atoms): 10,130 s on 16 vCPUs (AMD EPYC).", "anneals by molecular dynamics, and relaxations with a learned potential, and not DFT, 7 runs (134 to 232 atoms): 127 to 135 s each on one shared H100.", "relaxations with a learned potential, and not DFT, 7 runs (134 to 232 atoms): 2 to 4 s each on one shared H100.", "rev-vdW-DF2 relaxation of a slab in our DFT code, 30 runs (120 to 232 atoms): 117 to 2,158 s each on 16 vCPUs (AMD EPYC).", "rev-vdW-DF2 single point on a slab in our DFT code, with a search for lower electronic states, 9 runs (120 to 232 atoms): 68 to 1,209 s each on 16 vCPUs (AMD EPYC).", "r²SCAN+rVV10 single point on a slab in our DFT code, with a search for lower electronic states, 8 runs (120 to 232 atoms): 256 to 568 s each on 16 vCPUs (AMD EPYC).", "optB88-vdW single point on a slab in our DFT code, with a search for lower electronic states, 8 runs (120 to 232 atoms): 85 to 254 s each on 16 vCPUs (AMD EPYC).", "RPBE single point on a slab in our DFT code, with a search for lower electronic states, 8 runs (120 to 232 atoms): 68 to 164 s each on 16 vCPUs (AMD EPYC)."]}